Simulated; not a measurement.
{"formula": "Cs5Eu2F13", "space_group": "C2/m", "property": "magnetic ground state among collinear orders", "method": {"name": "r²SCAN", "program": "dft", "known_error": "On compounds whose moments are Eu's in our tests, it told rightly whether a magnet has a net moment or is an antiferromagnet in 40 of 65, gave a net moment to 25 of the 51 antiferromagnets, and gave moments to all 6 that have no magnetic order. Its competing phases and elements may have used any of our builds. Put on one zero, their energies agreed within 0.13 meV per atom in nine of ten, but about one magnetic run in fifty ended in another state."}, "notes": ["The moments are spins alone, and a site's is that within a sphere whose radius is about 0.4 of its atom's shortest bond.", "A label such as F1 counts that element's sites, in the structure's order.", "The polarisation is averaged over about 0.1 eV.", "r²SCAN can make the volume of a compound of divalent Eu 5% too small. It also binds trivalent Eu too weakly, by about 0.6 eV for each Eu atom beyond its usual error, in our test against measurement.", "r²SCAN can choose the wrong magnetic order in a metal."], "caution": "Some of these results are doubtful; see the notes after them.", "structure": {"cell": {"a": 13.821, "b": 6.699, "c": 9.986, "beta": 97.58}, "sites": [["Cs", "2a", 0, 0, 0], ["Cs", "4i", 0.1502, 0, 0.4289], ["Cs", "4i", 0.2813, 0, 0.853], ["Eu", "4i", 0.4283, 0, 0.2768], ["F", "2d", 0, 0.5, 0.5], ["F", "8j", 0.0439, 0.2896, 0.2513], ["F", "8j", 0.131, 0.3026, 0.8964], ["F", "8j", 0.1718, 0.2931, 0.6439]], "relaxed_in": "r²SCAN", "starting_structure": "a guess, made by putting other elements into another crystal's structure, and relaxing or resizing it with learned potentials"}, "values": {"magnetic_order": "ferromagnetic", "kind_of_order_is_decided_in_this_method": false, "net_moment_μB_per_formula_unit": 10.0, "magnetisation_T": 0.25, "site_moments_μB": {"Eu": 5.49, "F1": -0.04, "F2": -0.12, "F3": -0.08, "F4": -0.11}, "spin_polarisation_at_fermi_level_percent": 99, "whole_band_gap_of_the_insulating_spin_eV": 4.14, "list_of_orders": [{"order": "parallel spins", "energy_meV_per_magnetic_atom": 0}, {"order": "spins opposed in none of the Eu–Eu pairs at 4.63 Å, none at 6.11 Å, none at 6.70 Å and all at 7.67 Å", "energy_meV_per_magnetic_atom": 0.9}, {"order": "spins opposed in none of the Eu–Eu pairs at 4.63 Å, all at 6.11 Å, none at 6.70 Å and all at 7.67 Å", "energy_meV_per_magnetic_atom": 1.1}, {"order": "spins opposed in none of the Eu–Eu pairs at 4.63 Å, all at 6.11 Å, all at 6.70 Å and half at 7.67 Å", "energy_meV_per_magnetic_atom": 1.4}, {"order": "spins opposed in all of the Eu–Eu pairs at 4.63 Å, all at 6.11 Å, all at 6.70 Å and half at 7.67 Å", "energy_meV_per_magnetic_atom": 2.0}]}, "ground_state": {"method": "r²SCAN", "program": "dft", "energy_above_hull_meV_per_atom": 10}, "notes_on_the_results": {"notes": ["By their coarse meshes of k-points, the list's energies can be several meV off.", "Its Eu has a moment of about 6 μB, which marks it as trivalent, or nearly so. The real trivalent ion has no moment in its ground state, since its orbital moment, which is left out here, cancels its spin. r²SCAN also puts its one empty majority-spin 4f level at or just above the Fermi level, which closes any real gap or makes it far too narrow.", "The magnetic order is undecided, since the lowest states are too close to rank with confidence. One of them has opposed spins and no net moment, and the values are for another. The pairs that F bridges at over 140° are Eu–F–Eu at 4.63 Å (180°).", "This is the lowest state found from 12 collinear starts. The list's distances and energies, per Eu, are from rougher runs with fewer k-points, on the structure relaxed from parallel spins. With the full k-points, and relaxed only where that promised a gain, the best other state lies 0.9 meV per Eu higher. The list leaves out further states, from +1.6 up.", "It is a half-metal, with its gap in the minority spin. r²SCAN puts europium's filled 4f states too high, which often closes a gap, and then makes its magnetic order and spin polarisation unreliable. In that functional the crystal's electrons nearly fill whole bands, so the real one may well be a semiconductor."]}}